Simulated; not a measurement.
{"formula": "TiMn2Pt", "space_group": "P4/mmm", "property": "vacancy", "of": {"defect": "Pt vacancy", "charge": 0}, "method": {"name": "r²SCAN supercell, relaxed in a fixed cell", "program": "dft", "known_error": "In 25 pure metals the vacancy's energy was 0.3 eV from the measured one on average and up to 1.1 eV off; no alloy or metallic compound was checked, and of magnetic compounds only two oxides, whose O vacancies were 0.3 and 0.9 eV too high."}, "notes": ["It is in a ferrimagnetic supercell of 48 atoms that repeats every 9.4 Å.", "In the compound the chemical potential of Pt is at most its element's, and wherever it is lower, the vacancy costs less by as much.", "The values leave out spin–orbit coupling.", "The remaining notes are on the crystal's structure and ground state.", "r²SCAN can give a metal moments that are too large, or that the real one lacks, and can choose the wrong order.", "r²SCAN's large moments on Mn made several metals' volumes over 5% too large in our tests."], "structure": {"cell": {"a": 3.974, "c": 3.742}, "sites": [["Ti", "1a", 0, 0, 0], ["Mn", "2e", 0, 0.5, 0.5], ["Pt", "1c", 0.5, 0.5, 0]], "relaxed_in": "r²SCAN", "starting_structure": "a calculated one from the Alexandria database"}, "values": {"formation_energy_with_its_atom_put_in_its_element_eV": 4.03, "the_same_with_no_atom_moved_eV": 4.1, "element_as": "fcc Pt (space group Fm-3m)", "change_of_net_moment_muB": -0.1}, "ground_state": {"method": "r²SCAN", "program": "dft", "energy_above_hull_meV_per_atom": 0, "magnetic_order": "ferrimagnetic"}, "notes_on_the_results": {"notes": ["Relaxing moves the nearest atoms: 8 Mn by 0.02 Å outwards; 4 Ti by 0.04 Å inwards.", "A learned potential (PET-OMat) gave DFT its first guess, and found no other low minimum by pushing the atoms around this vacancy."]}, "run_times": {"this_property": ["The learned potential PET-OMat, relaxations of a supercell with a vacancy (47 atoms, 1 defect position): 29 s on 16 vCPUs (AMD EPYC).", "r²SCAN relaxation in a fixed cell, 2 runs (3×3×3 k-mesh, spin-polarised, 4 steps): 2.6 min (48 atoms) and 3.9 min (47 atoms) on 16 vCPUs (Intel Xeon).", "r²SCAN single point, 2 runs (4 atoms, spin-polarised): 21 s (324 k-points) and 2.2 min (2,592 k-points) on 4 vCPUs (Intel Xeon).", "r²SCAN single point, 2 runs (47 atoms, spin-polarised): 1.7 min (3×3×3 k-mesh) and 7.5 min (216 k-points) on 16 vCPUs (Intel Xeon).", "Together these used 4.5 vCPU-hours.", "Its runs, timed or not, include those on the perfect crystal, but not any shared ones behind its element's energy."]}}